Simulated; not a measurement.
{"film": "amorphous InGaZnO₄ (cooled at 3 K/ps)", "defect": "an oxygen vacancy", "series": "Oxygen vacancies in amorphous InGaZnO₄ (cooled at 3 K/ps), from site to site", "method": "Plane-wave PAW DFT in our DFT code, at the one k-point (¼, ¼, ¼) and at the film's own fixed lattice. r²SCAN found the structures, with the middle of a smooth cutoff at 330 eV in the searches and then at 540 eV. HSE06, DD-PBE0 and HISS are single points at those structures, at 510 eV. DD-PBE0 has 1/ε∞ = 0.275 of exact exchange, by the film's calculated ε∞, and HISS is a double range-separated hybrid. An even number of electrons was relaxed without spin, and then tested for a lower magnetic state in r²SCAN, but in the hybrids only at saddles with a narrow gap. \"HSE06, relaxed\" is no single point, but has each structure converged again in HSE06. At each charge DFT relaxed starting structures about the site, and for a full shell that stayed there a learned potential proposed more. The lowest form at the site was taken, which needn't be the lowest in the cell. Where hops were searched, it then settled, step by step, into any lower minimum that it reaches with its electrons kept, either over less than 0.2 eV or, if that minimum is no hop away, by a way no higher than its lowest hop. Values are for the settled form unless they say otherwise. A vacancy lies at that O site of the perfect film which is left over when all O are matched to those by the least movement, so it can move while trapped electrons stay on some of the same metals. An ionised one often settles at another site, and its main level then includes that move. Annealing, which wasn't done, would let an ionised one find lower sites and the glass close up further about it, and so raise its levels. A formation energy has the Fermi level at the conduction edge, counts O from ½O₂ and H from ½H₂ at rest, and has Kumagai and Oba's correction for a charge's images. A level (q/q′) is the Fermi level at which those charges tie. Levels are counted from the same method's conduction edge in the perfect cell, with its atoms at rest, so a negative one is in the gap and a positive one in the band. That edge is at Γ, from a 2×2×2 mesh. Electrons that spread over more than a quarter of the atoms are the band's, and give no value. Atoms' shares and charges, lengths and harmonic wavenumbers are r²SCAN's. A free energy adds the ideal gas and three modes for each atom that comes or goes, and no other change in the film's vibrations or edges. To see whether the glass itself had relaxed, each full shell's form was undone, with any missing O put back in the best of up to 25 holes. A form one hop away wasn't, and may include such a gain. It's the end of one of the lowest few hops, and others may end lower. In, Ga and Zn count as bonded to O within 2.65, 2.35 and 2.5 Å, and to H within 2.45, 2.2 and 2.25. A bond to O is broken or made if it passes that by 0.15 Å on both sides. Coordinates are in Å from the O, the vacant site, the H or the middle of two H.", "film's_making": "The film is modelled by 8 cubic, periodic and stoichiometric cells of 168 atoms, with no surface and no hydrogen of their own. A learned potential cooled each from a melt, at 3 K/ps from 1,900 to 700 K, at no pressure. r²SCAN relaxed the cells to zero pressure, though a cube keeps a shear stress of about 1 GPa, and aged them: it put a vacancy (neutral, and +2) or a proton at each O, or a hydride beside each metal atom, relaxed, undid that and relaxed again, and kept any form that was over 0.04 eV lower with no O–O or metal–metal bond. A wider search can still find lower ones. A sputtered or ALD film isn't made so, and its structure may differ.", "known_errors": "At 34 sites r²SCAN's search was repeated with twice the effort and another seed. Of their 60 forms, 49 kept their energy within 0.05 eV. Seven came out lower, by up to 0.4 eV (about 30% of r²SCAN's gap), and four higher, by up to 0.75. Forms in five compositions were relaxed again in cells eight times as large, in r²SCAN at the lower cutoff and with no new search. Some bare vacancies then gave their electrons to the band, and fell by 0.4 to 1.5 eV (30% of r²SCAN's gap or more), so the small cell can hold forms that a film wouldn't. They were all three neutral ones whose filled level lay within 0.3 eV of the conduction edge, three of 13 from there to 0.7, and seven of nine at +1 within 0.6, but none of 13 deeper forms. With electrons kept at the defect, 39 levels moved by 0.05 eV (root mean square; 4% of that gap), and 81 formation energies by 0.06, but 20 others, in which more than five atoms move over 0.5 Å, by 0.18 (15%). At the same structures, 16 r²SCAN levels differed in VASP by 0.04 eV, and 40 formation energies by 0.07 (root mean squares; 3 and 5% of the gap). From each method's conduction edge, 29 levels lay on average 0.57 eV higher in r²SCAN than in the RPA with G₀W₀'s edge, and 0.40 higher in HSE06 (19 and 14% of G₀W₀'s gap). DD-PBE0's and HISS's differed from the RPA's by 2 and 5% of it (root mean squares), though their gaps are 17% wider. Where the ionised vacancy barely stays at its site, how far it settles depends on the search. ", "lab_check": "We found no measured thermodynamic level or formation energy of this defect in an amorphous film, so those and their trends with composition are unchecked. In crystalline ZnO, each method makes the vacancy deep, with no stable +1 charge, as is observed. Its filled level's depth there was 32% (1.0 eV) less than its absorption peak's energy in HSE06, which misses our bar of 0.8 eV, and 9 to 11% less in DD-PBE0 and HISS. With no bar set, 53 neutral vacancies' filled levels in amorphous InGaZnO₄ were compared with the mean optical depths of states in two sorts of transistor, which were put down to vacancies only by comparison with DFT. On average HSE06's were 17 and 31% too shallow, DD-PBE0's 36 and 13% too deep, and HISS's within 15%. HSE06's gap of amorphous InGaZnO₄ is 21% under measured ones, and DD-PBE0's and HISS's are 8 to 9% over.", "cell": {"atoms": "In24 Ga24 Zn24 O96", "side_Å": 12.76, "film's_density_g/cm³": 5.88}, "site": "cell 4, site 98 (InGaZn), an O that was chosen at random, apart from its cell's others", "that_O_in_the_perfect_film": {"its_metals_(and_how_many_O_each_has)": "Ga at 1.81 Å (4 O), Zn at 1.89 Å (4 O), In at 2.03 Å (6 O)", "Bader_charge_e": -1.29, "electron's_potential_energy_over_the_mean_at_O_eV": -0.04, "atoms_within_3.5_Å_xyz": "O 0.00 0.00 0.00; Ga -0.56 0.08 -1.73; Zn -1.44 -0.05 1.22; In 1.96 -0.44 0.28; O -2.00 -1.00 -1.56; O 2.10 1.28 -1.30; O -0.61 1.87 -2.18; O -0.66 1.27 2.59; O 1.35 -2.45 1.25; In 0.94 2.95 -1.02; O 1.29 2.72 1.36; O 2.28 -1.92 -1.46; O -1.65 -1.64 2.39; O 2.20 -0.22 2.55; O 0.20 -0.20 -3.39; O -3.29 0.21 0.88"}, "cell's_gap_eV": {"r²SCAN": 1.55, "HSE06": 2.65, "DD-PBE0": 3.59, "HISS": 3.59, "HSE06, relaxed": 2.69}, "calculated_static_permittivity_in_the_correction": 12.8, "charges": [{"charge": "+2", "starting_structures": "30, of which 7 went to another place or bonding", "has_settled_at_another_O_site": {"its_metals_(and_how_many_O_each_has)": "In at 2.05 Å (6 O), In at 2.06 Å (6 O), In at 2.34 Å (6 O)", "Bader_charge_e": -1.28, "electron's_potential_energy_over_the_mean_at_O_eV": 0.77}, "from_the_chosen_site_Å": 2.78, "film's_change": {"furthest_move": "O by 2.62 Å", "move_over_0.5_Å": "3 O and 1 In", "bonds_broken": "2 In–O", "bonds_made": "1 Ga–O and 3 Zn–O"}, "atoms_within_3.5_Å_xyz": "O 1.34 -0.69 1.67; In 2.24 0.32 0.16; In -1.48 2.08 0.27; O -1.95 -1.12 1.34; O -1.42 -1.29 -1.81; In -0.21 -2.02 1.78; Ga -2.53 -1.15 -0.37; O -2.64 0.66 -0.81; O -0.90 1.50 2.43; O 2.00 1.69 -1.48; O -0.91 2.13 -2.05; O 2.43 -1.62 -1.10; Ga -1.76 0.42 -2.55; O 0.15 -3.23 -0.07; O 2.17 2.12 1.43", "formation_energy_eV": {"r²SCAN": 3.09, "HSE06": 3.22, "DD-PBE0": 4.04, "HISS": 4.26, "HSE06, relaxed": 3.28}, "of_which_the_images'_correction_in_r²SCAN_eV": 0.45, "a_lower_form_one_hop_away": {"hop": "the vacancy moves", "barrier_in_r²SCAN_eV": 0.24, "formation_energy_eV": {"r²SCAN": 2.17, "HSE06": 2.36, "DD-PBE0": 3.21, "HISS": 3.5, "HSE06, relaxed": 2.41}}, "formation_energy_at_the_chosen_site,_before_it_settles_eV": {"r²SCAN": 3.53, "HSE06": 3.73, "DD-PBE0": 4.58, "HISS": 4.91, "HSE06, relaxed": 3.78}}, {"charge": "+1", "starting_structures": "4, of which 1 gave electrons to the conduction band", "trapped_electrons": {"of_the_highest_filled_level": "In with 5 O has 18% (and gains 0.36 e), Ga with 4 O has 12% (and gains 0.24 e)", "closest_of_those_metals": "In–Ga at 2.84 Å, against 3.26 in the perfect film"}, "film's_change": {"furthest_move": "O by 0.83 Å", "move_over_0.5_Å": "1 O and 1 Ga", "bonds_made": "1 Ga–O and 2 Zn–O"}, "trapped_electrons'_Kohn–Sham_level_eV": {"r²SCAN": -0.65, "HSE06": -1.18, "DD-PBE0": -2.02, "HISS": -1.74, "HSE06, relaxed": -1.27}, "formation_energy_eV": {"r²SCAN": 3.87, "HSE06": 3.99, "DD-PBE0": 4.47, "HISS": 5.0, "HSE06, relaxed": 4.01}, "of_which_the_images'_correction_in_r²SCAN_eV": 0.13}, {"charge": "0", "starting_structures": "25, of which 4 gave electrons to the conduction band", "trapped_electrons": {"of_the_highest_filled_level": "In with 4 O has 15% (and gains 0.60 e), Ga with 3 O has 14% (and gains 0.53 e)", "closest_of_those_metals": "In–Ga at 2.61 Å, against 3.26 in the perfect film"}, "film's_change": {"furthest_move": "O by 0.64 Å", "move_over_0.5_Å": "1 O and 1 Ga", "bonds_made": "2 Zn–O"}, "atoms_within_3.5_Å_xyz": "Ga -0.06 0.13 -1.46; Zn -1.42 -0.19 1.05; In 1.68 -0.43 0.40; O -1.65 -0.84 -1.03; O -0.63 1.14 2.41; O -0.59 1.82 -2.07; O 2.03 1.44 -1.54; O 1.33 -2.48 1.29; O 1.27 2.71 1.35; O 0.24 -0.21 -3.28; O -1.66 -1.66 2.34; O 2.29 -1.95 -1.48; O -3.25 0.36 0.79; O 2.15 -0.24 2.61; In 0.91 3.11 -1.09; Zn -1.37 -2.71 -1.63", "trapped_electrons'_Kohn–Sham_level_eV": {"r²SCAN": -0.93, "HSE06": -1.62, "DD-PBE0": -2.48, "HISS": -2.26, "HSE06, relaxed": -1.67}, "formation_energy_eV": {"r²SCAN": 3.35, "HSE06": 3.14, "DD-PBE0": 3.2, "HISS": 3.63, "HSE06, relaxed": 3.13}}], "level_(+2/0)_from_the_conduction_edge_eV": {"r²SCAN": 0.13, "HSE06": -0.04, "DD-PBE0": -0.42, "HISS": -0.32, "HSE06, relaxed": -0.07}, "that_level_with_the_lower_forms_one_hop_away_eV": {"r²SCAN": 0.59, "HSE06": 0.39, "DD-PBE0": -0.01, "HISS": 0.06, "HSE06, relaxed": 0.36}, "stable_charge_at_the_conduction_edge,_before_any_hop": {"r²SCAN": "+2", "HSE06": "0", "DD-PBE0": "0", "HISS": "0", "HSE06, relaxed": "0"}, "those_methods_agree_on_it": false, "levels_with_every_charge_at_the_chosen_site_eV": {"(+2/0)": {"r²SCAN": -0.09, "HSE06": -0.3, "DD-PBE0": -0.69, "HISS": -0.64, "HSE06, relaxed": -0.32}, "(+2/+1)": {"r²SCAN": 0.34, "HSE06": 0.25, "DD-PBE0": -0.11, "HISS": 0.09, "HSE06, relaxed": 0.23}, "(+1/0)": {"r²SCAN": -0.52, "HSE06": -0.85, "DD-PBE0": -1.27, "HISS": -1.37, "HSE06, relaxed": -0.88}}, "correlation_energy_U_there,_the_second_electron's_level_less_the_first's_eV": {"r²SCAN": -0.87, "HSE06": -1.11, "DD-PBE0": -1.16, "HISS": -1.46, "HSE06, relaxed": -1.11}, "repeats": [{"method": "Exact exchange with RPA correlation in our DFT code, on r²SCAN's orbitals, with a screening cutoff of 200 eV and at the same k-point and structures. The program warns of so coarse a mesh, but in one InGaZnO₄ cell a 2×2×2 one moved a level and two barriers by under 0.01 eV (about 1% of a barrier). The gap and the edge are G₀W₀'s, on r²SCAN, with a 2×2×2 mesh and a screening cutoff of 100 eV, and the images' correction is r²SCAN's.", "cell's_gap_eV": 3.07, "level_(+2/0)_from_the_conduction_edge_eV": -0.42}], "notes": ["In HSE06, HISS and relaxed HSE06, the other charge is the stable one after that hop."], "note_on_the_runs": "A run of rough relaxations has up to four, with the time of all and the steps of the longest.", "run_times": ["rough r²SCAN relaxations of a search, in our DFT code, 28 runs (167 to 168 atoms): 49 to 583 s each on 8 vCPUs (AMD EPYC, Intel Xeon).", "relaxations with a learned potential, and not DFT, 2 runs (167 atoms): 7 to 8 s each on one shared H100.", "r²SCAN relaxation and single point, in our DFT code, 5 runs (167 to 168 atoms): 197 to 409 s each on 8 vCPUs (AMD EPYC).", "single points in HSE06, DD-PBE0, HISS, with the search for lower states, in our DFT code, 5 runs (167 to 168 atoms): 43 to 153 s each on one H200.", "HSE06 relaxation and single point, in our DFT code, 5 runs (167 to 168 atoms): 19 to 57 s each on one H200.", "rough r²SCAN relaxations of a search, in our DFT code (167 atoms): 272 s on 4 vCPUs (Intel Xeon).", "the molecule O₂ in each method, in our DFT code (2 atoms): 256 s on 8 vCPUs (AMD EPYC).", "r²SCAN force constants by finite differences, in our DFT code (168 atoms): 215 s on 8 vCPUs (AMD EPYC).", "single point with r²SCAN, then GW, in our DFT code (168 atoms): 44 s on one H200.", "single point with r²SCAN, then the RPA, in our DFT code, 2 runs (167 atoms): 84 to 92 s each on one H200.", "single points in r²SCAN, HSE06, DD-PBE0, HISS, with the search for lower states, in our DFT code (168 atoms): 173 s on one H200.", "single points in HSE06, with the search for lower states, in our DFT code (168 atoms): 38 s on one H200."]}